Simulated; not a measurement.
{"formula": "MnPd5S", "space_group": "P4/mmm", "property": "surface energy and work function", "of": {"face": "(1 0 1)", "terminations": ["Pd, with Pd at 0.25 Å and MnS at 0.98 Å beneath it as cut", "Pd, with Pd at 0.73 Å and Pd at 0.98 Å beneath it as cut"]}, "method": {"name": "r²SCAN on a slab", "program": "dft", "known_error": "In our r²SCAN tests on four faces of Fe and Ni, work functions were 0.25 to 1.0 eV too low, and Fe's mean surface energy matched measurement; other magnets' are untested."}, "notes": ["The slab was started in the crystal's magnetic order, and no other was tried at the face.", "The surface stress is rough: in our test on one face of a metal, it went from 0.8 to 1.9 N/m with the mesh and the thickness.", "The moments are sizes, for each element's outermost atoms, however deep those lie. Each is within a sphere whose radius is about 0.4 of its atom's shortest bond, so a change in that bond at the face changes the value by that alone.", "The cut breaks 28.9 Pd–Pd (2.78 to 2.92 Å), 12.9 Mn–Pd (2.78 Å) and 6.4 Pd–S (2.45 Å) bonds per nm², for the two new faces together.", "The slab's two sides differ, so its energy and stress are their means, and any pair of numbers is in the order of the terminations.", "The slab is bare and stoichiometric. A learned potential (PET-OMat) chose its cut and starting positions, from which r²SCAN relaxed it, with its middle held. A reconstruction may have been missed, and no other thickness was tried.", "The remaining notes are on the crystal's structure and ground state.", "r²SCAN can give a metal moments that are too large, or that the real one lacks, and can choose the wrong order."], "values": {"mean_surface_energy_J_per_m2": 1.4, "work_function_eV": [4.47, 4.41], "mean_tensile_surface_stress_averaged_over_directions_N_per_m": 1.4, "outer_atoms_move_out_from_slab_middle_A": [{"Pd": -0.09}, {"Pd": -0.16}], "moment_within_spheres_of_topmost_atoms_μB": [{"Mn": 4.33}, {"Mn": 4.25}], "their_moment_within_spheres_in_the_crystal_μB": [{"Mn": 4.31}, {"Mn": 4.31}]}, "structure": {"cell": {"a": 3.936, "c": 6.856}, "sites": [["Mn", "1a", 0, 0, 0], ["Pd", "1c", 0.5, 0.5, 0], ["Pd", "4i", 0, 0.5, 0.2867], ["S", "1d", 0.5, 0.5, 0.5]], "relaxed_in": "r²SCAN", "starting_structure": "a calculated one, made by putting other elements into a structure from the Materials Project or the Crystallography Open Database and relaxing it with the learned potential PET-OMat", "slab": {"atoms": 42, "thickness_A": 10.2, "surface_cell": {"a": 3.94, "b": 15.81, "gamma": 90.0}}}, "ground_state": {"method": "r²SCAN", "program": "dft", "energy_above_hull_meV_per_atom": 0, "magnetic_order": "antiferromagnetic"}, "notes_on_the_results": {"notes": ["Another cut of this face gives 1.39 J/m²."]}, "run_times": {"this_property": ["The learned potential PET-OMat, first guess at the structure, which DFT may not use (14 atoms): 9 s on 4 vCPUs (AMD EPYC).", "The learned potential PET-OMat, screening and relaxations of candidate slabs, 3 runs (at most 96 atoms): from 58 s (1 face) to 3.4 min (11 faces) on 16 vCPUs, summing to 5.7 min.", "r²SCAN relaxation in a fixed cell (28 atoms, 49 k-points, spin-polarised, cell with vacuum, 4 steps): 4.8 min on 4 vCPUs (Intel Xeon Platinum 8259CL).", "r²SCAN relaxation in a fixed cell, 4 runs (42 atoms, 30 k-points, spin-polarised, cell with vacuum): from 2.6 min to 4.5 min (both of those: 5 steps) on 16 vCPUs (Intel Xeon), summing to 15 min.", "r²SCAN single point, 2 runs (28 atoms, spin-polarised): 83 s (500 k-points) and 6.1 min (100 k-points, cell with vacuum) on 4 vCPUs.", "r²SCAN single point, 6 runs (spin-polarised): from 42 s (14 atoms, 952 k-points) to 6.3 min (42 atoms, 56 k-points, cell with vacuum) on 16 vCPUs (Intel Xeon), summing to 20 min.", "Together these used 12 vCPU-hours.", "These runs were for 5 cuts of its faces together."]}}